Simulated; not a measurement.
{"formula": "La3ScSb4", "space_group": "P2/c", "property": "band gap", "method": {"name": "HSE06, without phonons or spin–orbit coupling, but for the values that name the coupling", "program": "dft", "known_error": "In our tests HSE06 closed several narrow gaps, of up to 0.3 eV, and an optical one of 0.75 eV. A zero can also be false where the real crystal has a lower symmetry."}, "values": {"band_gap_eV": 0.0, "band_gap_with_spin_orbit_eV": 0.0}, "structure": {"cell": {"a": 7.802, "b": 9.026, "c": 7.819, "beta": 109.53}, "sites": [["La", "2e", 0, 0.1235, 0.25], ["La", "2e", 0, 0.6284, 0.25], ["La", "2f", 0.5, 0.3725, 0.25], ["Sc", "2f", 0.5, 0.8764, 0.25], ["Sb", "4g", 0.2584, 0.3657, 0.5098], ["Sb", "4g", 0.2697, 0.1144, 0.9994]], "relaxed_in": "r²SCAN+rVV10", "starting_structure": "a calculated one from the Alexandria database"}, "ground_state": {"method": "r²SCAN+rVV10", "program": "dft", "energy_above_hull_meV_per_atom": 50, "band_gap_eV": 0.0, "band_gap_with_spin_orbit_eV": 0.0, "magnetic_order": "none"}, "notes_on_the_results": {"notes": ["The valence and conduction bands overlap, by at least 0.48 eV.", "When HSE06 is made self-consistent with spin–orbit coupling, any gap is still under 0.05 eV."]}, "run_times": {"this_property": ["HSE06 single point with band energies (16 atoms, 36 k-points, bands at 2 k-points): 83 s on 32 vCPUs (Intel Xeon).", "HSE06+SOC single point with band energies (16 atoms, 36 k-points, bands at 2 k-points): 34 min on 8 vCPUs (Intel Xeon).", "Together these used 5.3 vCPU-hours."]}}